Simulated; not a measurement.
{"formula": "Ni2Co3S8", "space_group": "P6_3mc", "property": "magnetic ground state among collinear orders", "method": {"name": "r²SCAN", "program": "dft", "known_error": "On metals of V to Ni other than oxides and halides in our tests, it told rightly whether a magnet has a net moment or is an antiferromagnet in 82 of 96, made strong magnets' net moments 14% too large on average, and gave moments to 13 of 22 that have no magnetic order. Its competing phases and elements may have used any of our builds. Put on one zero, their energies agreed within 0.13 meV per atom in nine of ten, but about one magnetic run in fifty ended in another state."}, "notes": ["The moments are spins alone, and a site's is that within a sphere whose radius is about 0.4 of its atom's shortest bond.", "A label such as Ni1 counts that element's sites, in the structure's order.", "Plain r²SCAN's moments in the antiferromagnetic metals that we tested were about right where the measured ones are large, but 1 to 2 μB too high where those are about 2 μB or less. Plain r²SCAN also gives moments, small or large, to many metals that have no magnetic order."], "caution": "Some of these results are doubtful; see the notes after them.", "values": {"magnetic_order": "antiferromagnetic", "kind_of_order_is_decided_in_this_method": false, "net_moment_μB_per_formula_unit": 0.0, "site_moments_μB": {"Ni1": [0.24, -0.24], "Ni2": [0.1, -0.1]}, "list_of_orders": [{"order": "the ground state's order (spins opposed in all of the Ni1–Ni1 pairs at 6.41 Å)", "energy_meV_per_magnetic_atom": -1.2}, {"order": "spins opposed in half of the Ni1–Ni1 pairs at 6.41 Å", "energy_meV_per_magnetic_atom": -1.1}, {"order": "parallel spins on Ni1 with Ni2 opposed", "energy_meV_per_magnetic_atom": 0}, {"order": "no moments", "energy_meV_per_magnetic_atom": 0.6}]}, "structure": {"cell": {"a": 6.59, "c": 10.323}, "sites": [["Ni", "2b", "1/3", "2/3", 0], ["Ni", "2b", "1/3", "2/3", 0.4015], ["Co", "6c", 0.166, 0.834, 0.6874], ["S", "2a", 0, 0, 0.0741], ["S", "2b", "1/3", "2/3", 0.7942], ["S", "6c", 0.1568, 0.8432, 0.3055], ["S", "6c", 0.4867, 0.5133, 0.5586]], "relaxed_in": "r²SCAN", "starting_structure": "a calculated one from the Alexandria database"}, "ground_state": {"method": "r²SCAN", "program": "dft", "energy_above_hull_meV_per_atom": 98}, "notes_on_the_results": {"notes": ["By their coarse meshes of k-points, the list's energies can be several meV off.", "The magnetic order is undecided, since the lowest states are too close to rank with confidence. The values are for one of them. Spins are opposed in all of the Ni1–Ni1 pairs at 6.41 Å and in none at 6.59 Å. The spins form alternating (001) layers, 5.2 Å apart. DFT often gives a metal weak moments that the real one lacks, so this one's may not be real.", "This is the lowest state found from 21 collinear starts. The list's distances and energies, per magnetic atom, are from rougher runs with fewer k-points, on the structure relaxed from parallel spins. With the full k-points, and relaxed only where that promised a gain, this state lies 1.3 meV per magnetic atom below the state with weak moments. Relaxing this order promised next to no gain, so its structure is the one to which the parallel start relaxed. The atoms that count as magnetic here are half of the Ni."]}}